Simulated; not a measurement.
{"formula": "ZrZnSb2", "space_group": "P4/mmm", "property": "plasma frequency and Fermi velocity", "method": {"name": "r²SCAN", "program": "The DFT code and BoltzTraP2 26.3.1", "known_error": "In our tests on 28 metals, its plasma frequencies missed the measured ones by 13% in the median and were mostly too high, most of all in the magnets Fe and FeSn, at 1.7 and 2.6 times the measured."}, "notes": ["BoltzTraP2 interpolated the bands from 540 irreducible k-points. The sums over the Fermi surface are at 300 K, without spin–orbit coupling. The plasma frequency is Drude's, unscreened. All electrons are taken to have one mean free path λ, which isn't calculated. Correlations that make electrons heavier are left out."], "structure": {"cell": {"a": 3.804, "c": 6.048}, "sites": [["Zr", "1a", 0, 0, 0], ["Zn", "1b", 0, 0, 0.5], ["Sb", "2h", 0.5, 0.5, 0.2487]], "relaxed_in": "r²SCAN", "starting_structure": "a calculated one from the Alexandria database"}, "values": {"plasma_frequency_eV": 5.2, "rms_fermi_velocity_1e5_m_per_s": 8.29, "resistivity_times_mean_free_path_1e-16_ohm_m2": 15.9, "lowest_plasma_frequency_eV": 4.73, "highest_plasma_frequency_eV": 6.03, "resistivity_times_mean_free_path_along_best_axis_1e-16_ohm_m2": 12.4, "resistivity_times_mean_free_path_along_worst_axis_1e-16_ohm_m2": 18.5}, "ground_state": {"method": "r²SCAN", "program": "dft", "energy_above_hull_meV_per_atom": 150, "magnetic_order": "none"}, "notes_on_the_results": {"notes": ["The plasma frequency is 4.73 eV in the ab plane and 6.03 along c, with a root mean square of 5.20. On their own k-mesh, these sums have 0.33 states per eV and atom at the Fermi level.", "The resistivity times λ is 18.5 × 10⁻¹⁶ Ω m² in the ab plane and 12.4 along c, with a harmonic mean of 15.9."]}, "run_times": {"this_property": ["r²SCAN single point with band energies, 5 runs (4 atoms, 500 k-points): from 11 s (bands at 90 k-points) to 18 s (bands at 320 k-points) on 4 vCPUs (Intel Xeon), summing to 79 s.", "BoltzTraP2, band interpolation and Boltzmann transport, 3 runs (4 atoms, 4 bands): from 7 s (90 irreducible k-points) to 14 s (540 irreducible k-points) on 4 vCPUs (AMD EPYC), summing to 33 s.", "Together these used 7.5 vCPU-minutes."]}}